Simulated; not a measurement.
{"material": "amorphous As₂₄S₇₆", "nominal_atomic_percent": {"As": 24.0, "S": 76.0}, "how_its_cells_were_made": "A learned potential (a NEP) cooled 6 melts of about 100 atoms (starting temperature 1200 K) at 0.7 K/ps, under 0.3 GPa, and another, PET-MAD, annealed them. VASP, in r²SCAN+rVV10 without spin, then relaxed each glass's atoms and volume at 0 K. The melts were cooled under a load, which was chosen to bring six trial glasses near their measured densities. So fast a quench leaves more disorder than a real glass has, and the composition may really crystallise or unmix.", "cell": "Number 5 of 6. One cell's values scatter about the glass's.", "atoms_in_the_cell": {"As": 24, "S": 76}, "structure": {"method": "A learned potential's quench, last relaxed in r²SCAN+rVV10 by our DFT code.", "cubic_cell_side_angstrom": 13.916, "positions_angstrom": {"As": [[8.29, 9.68, 4.6], [3.83, 8.85, 7.75], [7.47, 0.51, 2.83], [12.99, 1.54, 4.7], [2.62, 8.55, 3.67], [1.82, 1.56, 9.76], [13.63, 4.3, 10.12], [8.73, 0.05, 7.56], [11.99, 12.83, 13.67], [5.6, 11.64, 3.72], [1.3, 5.16, 3.17], [3.93, 3.38, 7.36], [1.85, 10.55, 12.32], [13.71, 12.25, 7.36], [11.93, 2.61, 10.95], [5.44, 1.09, 5.35], [0.78, 9.36, 9.42], [8.14, 12.4, 10.72], [5.33, 11.51, 12.59], [6.78, 7.0, 6.59], [4.68, 4.84, 11.36], [12.04, 5.11, 13.23], [10.09, 12.23, 2.77], [3.01, 3.81, 0.38]], "S": [[10.18, 4.85, 3.21], [12.0, 13.69, 7.81], [6.22, 12.8, 1.86], [11.15, 7.53, 1.48], [0.44, 8.35, 3.06], [2.39, 10.4, 4.98], [2.28, 12.18, 9.33], [4.92, 2.67, 12.11], [10.53, 4.06, 11.9], [12.83, 3.72, 5.38], [10.48, 7.29, 8.03], [6.73, 5.9, 3.47], [10.58, 9.79, 10.95], [2.49, 11.28, 1.51], [8.25, 3.34, 0.95], [5.56, 8.92, 6.31], [5.92, 7.7, 2.8], [5.03, 2.82, 0.23], [12.2, 12.18, 1.93], [1.31, 12.7, 11.45], [1.56, 3.37, 11.09], [3.58, 5.72, 13.07], [2.73, 13.67, 12.38], [7.5, 11.8, 4.95], [10.84, 1.34, 3.99], [9.48, 0.36, 10.84], [7.01, 10.04, 13.01], [13.1, 10.85, 5.68], [13.83, 7.39, 8.68], [9.85, 12.06, 13.34], [9.76, 4.34, 6.62], [13.07, 10.95, 9.11], [10.31, 10.2, 3.77], [0.44, 1.93, 2.91], [9.31, 5.12, 8.34], [10.51, 10.1, 12.93], [10.86, 7.24, 6.16], [8.79, 8.65, 10.45], [6.82, 5.77, 11.69], [8.83, 8.76, 8.47], [9.61, 6.76, 2.58], [5.71, 5.53, 5.22], [2.72, 7.0, 6.91], [13.12, 1.93, 12.81], [10.22, 3.76, 1.5], [7.25, 12.64, 8.62], [11.61, 1.13, 0.04], [3.49, 9.53, 1.78], [5.05, 10.8, 10.39], [0.21, 9.19, 11.61], [11.72, 3.51, 7.05], [0.67, 11.38, 4.38], [5.91, 2.06, 3.35], [6.55, 13.31, 12.11], [5.66, 8.42, 13.29], [8.08, 1.33, 0.76], [3.97, 1.89, 9.07], [13.84, 3.72, 2.06], [0.83, 10.79, 0.4], [0.84, 2.29, 7.84], [1.8, 4.09, 7.56], [10.34, 12.47, 8.1], [3.36, 4.54, 2.49], [0.83, 6.85, 1.7], [3.45, 2.09, 5.57], [5.03, 7.8, 9.39], [6.79, 6.74, 13.48], [0.77, 7.64, 6.83], [4.3, 13.11, 4.82], [10.59, 13.35, 4.7], [7.39, 9.1, 2.55], [8.9, 1.54, 9.29], [10.8, 7.01, 13.43], [5.61, 6.14, 8.36], [4.19, 12.54, 9.63], [13.38, 5.96, 11.59]]}}, "density": {"method": "The volume that VASP's r²SCAN+rVV10 gave after the learned potential's quench.", "known_error": "It was about 4% under the measured density in 32 chalcogenide glasses and films.", "g_per_cm3": 2.61}, "thermal_conductivity": {"method": "Calculated by the harmonic theory of Allen and Feldman, in r²SCAN+rVV10 without spin, by our plane-wave PAW DFT code. That relaxed the cell's atoms again at its volume, to 0.003 eV/Å, and found its force constants by perturbation theory, at 300 eV and Γ. They were interpolated to 4×4×4 wavevectors, with the long-ranged forces of the Born charges. A mode's diffusivity sums its couplings to the others by the heat flux, and we gave that sum's delta function a Gaussian's standard deviation of 0.6 meV, which is four spacings of the lower half of the modes. The modes have Bose–Einstein statistics, and the structure is frozen at every temperature. Anharmonicity, the long free paths of sound waves, any electrons' heat and a film's interfaces are left out.", "known_error": "It usually reads low, and it failed its check on changes. For about 35 chalcogenide glasses and films at room temperature, it gave a median of about 0.75 of the measured value, and 0.6 to 1.15 for eight in ten. Most bulk selenides read about 0.7, as did Ge₂Sb₂Te₅, the best-measured film, while one laboratory's films and two Te-rich glasses mostly read high. It followed the changes among bulk Ge–Ga–Se glasses, but among like tellurides it did worse than assuming none. Other temperatures are unchecked, and many such glasses soften or crystallise below 600 K.", "at_300_k_w_per_m_k": 0.175, "along_x_y_and_z_at_300_k_w_per_m_k": [0.167, 0.18, 0.179], "by_temperature_w_per_m_k": {"100 K": 0.153, "150 K": 0.165, "200 K": 0.171, "250 K": 0.174, "300 K": 0.175, "400 K": 0.177, "500 K": 0.178, "600 K": 0.179}}, "dielectric_response": {"method": "Perturbation theory in r²SCAN+rVV10 by our DFT code, on one shifted k-point, with the ions' part from the harmonic modes at Γ. One soft mode can dominate that part in a cell.", "known_error": "These weren't checked against measurements, and defect levels in a quenched cell's gap can inflate them. In 99 chalcogenide cells the electronic constant was a median 6% above that of a method in VASP, and the static one 9%.", "electronic_dielectric_constant": 5.39, "static_dielectric_constant": 6.45, "mean_born_charges_e": {"As": 1.61, "S": -0.51}}, "run_times": ["r²SCAN+rVV10 relaxation, perturbation theory with a field and Allen–Feldman sums in our DFT code (100 atoms): 743 s on 16 vCPUs (AMD EPYC)."]}